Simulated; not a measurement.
{"formula": "Ba2VO4", "space_group": "P2_1/c", "property": "orbital make-up of the electronic states", "method": {"name": "r²SCAN+U (U = 1 eV on V), with Löwdin's projections of the states", "program": "our DFT code", "known_error": "In our tests on eleven compounds of Cr to Ni, VASP's U, which acts on other orbitals than our DFT code's, gave the d states 1 to 9 points more of the valence edge, in one made the lowest empty state another band's, and moved the d states' centre up by up to 0.4 eV and the anion's p down by up to 0.6 in the five where those were compared, while another choice of orbitals often changes a share by 10 to 60% of itself."}, "notes": ["Our DFT code projects the states on free atoms' orbitals, made orthogonal by Löwdin's method, and our own script averages over energy, so counts and shares are approximate.", "A shell's centre is the mean energy of the middle 80% of its filled states, over all its element's atoms, and its marks are the means around their 10% and 90% points. Its count includes its share of the bonds, so a formally empty shell has one too.", "What a shell has below the lowest energy that is counted, as in the 2s bands of N, O and F, is left out, so its count can be short.", "Energies are from the valence-band top, and states are counted down to −12 eV, or −17 for Ba 5p. A shell may have gaps between its marks, so its centre is a mean and needn't be a level. Weight in a distant band can pull a mark far out, and the centre too.", "The U lowers the filled states of the shell that it acts on and raises the empty ones, so these figures depend on its size.", "The shares of the highest filled and the lowest empty state are means over any states that are degenerate with them. Those within 0.3 eV can differ, since a flatter band nearby can outweigh that state.", "The rest of the states lies in shells that aren't named, such as most elements' outer s, or in no orbital, as between the atoms. Most metals' empty p shells aren't projected on, so their neighbours' counts and shares take in part of that weight.", "The empty d shell of Ba is projected on for the shares, and not for the counts.", "The d shell of Ba is wide enough to take in part of the neighbours' states, so its weight in the filled states can be too high.", "These states are calculated without spin–orbit coupling, which would split Ba 5p.", "The remaining notes are on the crystal's structure and ground state.", "r²SCAN+U can choose the wrong magnetic order, or give one to a crystal that really has none.", "A U can give moments to a compound with one d electron that really has none, as it does the metal SrVO₃, and VO₂, whose ions really pair."], "caution": "The crystal's structure or ground state is in some doubt; see the notes after the results.", "values": {"filled_shells": {"Ba 5p": {"electrons_per_atom": 5.9, "centre_eV": -13.28, "lower_mark_eV": -13.7, "upper_mark_eV": -12.4}, "V 3d": {"electrons_per_atom": 3.1, "centre_eV": -4.4, "lower_mark_eV": -5.6, "upper_mark_eV": -0.1}, "O 2p": {"electrons_per_atom": 5.1, "centre_eV": -4.37, "lower_mark_eV": -5.4, "upper_mark_eV": -3.3}}, "shares_within_0.3_eV_of_the_valence_band_top_percent": {"V 3d": 62, "O 2p": 29, "Ba 5d": 6, "the rest": 3}, "shares_within_0.3_eV_of_the_conduction_band_bottom_percent": {"V 3d": 70, "O 2p": 19, "Ba 5d": 8, "the rest": 3}, "shares_of_the_highest_filled_state_percent": {"V 3d": 62, "O 2p": 32, "Ba 5d": 3, "the rest": 3}, "shares_of_the_lowest_empty_state_percent": {"V 3d": 67, "Ba 5d": 17, "O 2p": 14, "the rest": 2}, "other_spins_edge_below_the_valence_band_top_eV": 2.99, "other_spins_edge_above_the_conduction_band_bottom_eV": 0.59, "top_and_bottom_have_opposite_spins": false}, "structure": {"cell": {"a": 6.128, "b": 7.69, "c": 11.645, "beta": 117.86}, "sites": [["Ba", "4e", 0.0266, 0.0043, 0.3029], ["Ba", "4e", 0.3154, 0.6564, 0.575], ["V", "4e", 0.3401, 0.2193, 0.5816], ["O", "4e", 0.142, 0.178, 0.1352], ["O", "4e", 0.2468, 0.174, 0.9268], ["O", "4e", 0.2904, 0.5078, 0.0824], ["O", "4e", 0.3357, 0.7405, 0.3313]], "relaxed_in": "r²SCAN+U (U = 1 eV on V)", "starting_structure": "a calculated one from the Materials Project"}, "ground_state": {"method": "r²SCAN+U", "program": "our DFT code", "energy_above_hull_meV_per_atom": 0, "magnetic_order": "ferromagnetic", "kind_of_order_is_decided_in_this_method": false}, "notes_on_the_results": {"notes": ["The highest energy at which Ba 5p holds most of the states is −12.76 eV, and the next band begins 6.95 eV above that.", "The remaining notes are on the crystal's structure and ground state.", "The lowest calculated mixture of competing phases rests on the fitted energy of V, with which that metal's compounds are usually off by 0.1 eV for each of its atoms, and seldom by over 0.3. Alloys and other metal-rich compounds of V are left out in r²SCAN+U, and one of them might lower the mixture.", "The magnetic order is undecided, since the lowest states are too close to rank with confidence.", "The gap depends on the order: in r²SCAN+U and on the same k-points, another state, with opposed spins and no net moment, has a gap that is 0.11 eV wider.", "The electrons with a U may settle in several states, and this is the lowest that a search found in this cell."]}, "run_times": {"this_property": ["Our DFT code, r²SCAN+U single point with density of states, 2 runs (28 atoms, 48 k-points, 432-point k-mesh for the density of states, spin-polarised): 2.4 to 3.3 min each on 16 vCPUs (AMD EPYC).", "Of these, the runs added for the analysis of the shells used 39 vCPU-minutes.", "Of these, the runs added for the analysis of the band edges used 52 vCPU-minutes."]}}